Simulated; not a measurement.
{"formula": "CeIn3S6", "space_group": "P2_1/m", "property": "relaxed structure and formation energy", "method": {"name": "r²SCAN", "program": "dft", "known_error": "On compounds other than oxides and halides in our tests, it missed measured formation enthalpies by 0.06 eV per atom and volumes by 1.6% on average. Its competing phases and elements may have used any of our builds. Put on one zero, their energies agreed within 0.13 meV per atom in nine of ten, but about one magnetic run in fifty ended in another state."}, "notes": ["A learned potential took the relaxation's first steps, and DFT finished it. No distortion of lower symmetry was looked for, except any that an order of spins or orbitals brings, so the crystal may be unstable against one.", "The hull is built from a list of measured and predicted phases of these elements, in the same method. Most of those were relaxed by a learned potential and then loosely by DFT, which in a few left the potential's cell as it was.", "A label such as In1 counts that element's sites, in the structure's order.", "The formation energy is relative to fcc Ce, tetragonal In and orthorhombic S₈.", "Our list of phases has no other structure of this formula, so none was compared.", "r²SCAN leaves the 4f electron of trivalent Ce at the Fermi level, which can make an insulator a metal. A partly filled 4f shell has several states in r²SCAN, and a calculation can end in one that is up to 0.1 eV per atom above the lowest.", "Beside the open 4f shell of trivalent Ce, Eu or Yb, the gap in r²SCAN usually opens at the 4f levels, and was 4 to 8 times too narrow in our tests on five oxides.", "r²SCAN can choose the wrong magnetic order, or give one to a crystal that really has none.", "The moment on Ce is the spin alone, without the orbital moment, which opposes the spin and is usually larger."], "caution": "Some of these results are doubtful; see the notes after them.", "values": {"formation_energy_eV_per_atom": -1.156, "energy_above_hull_meV_per_atom": 28, "cohesive_energy_eV_per_atom": 4.05, "band_gap_eV": 0.37, "gap_is_direct": true, "least_direct_gap_eV": 0.37, "density_g_per_cm3": 5.01, "volume_Å3_per_atom": 22.43, "magnetic_order": "ferromagnetic", "kind_of_order_is_decided_in_this_method": false, "net_moment_μB_per_formula_unit": 1.0, "dimensions_of_bonding": 3, "is_polar": false, "nearest_neighbours_Å": {"In–S": 2.54, "Ce–S": 2.84}, "neighbours": {"Ce": "8 S at 2.84 to 3.14 Å", "In1, In2 and In3": "6 S at 2.54 to 2.80 Å [InS₆ octahedron, uneven bonds, angles 80 to 109°]", "S1": "3 In (2 at 2.54 and 1 at 2.56 Å)", "S2": "3 In (2 at 2.56 and 1 at 2.61 Å) and 1 Ce at 3.14 Å", "S3": "4 In (2 at 2.61, 1 at 2.74 and 1 at 2.76 Å)", "S4 and S5": "3 In at 2.63 to 2.72 Å and 2 Ce at 2.97 Å", "S6": "2 In at 2.80 Å and 3 Ce (2 at 2.84 and 1 at 2.95 Å)"}, "shortest_distances_of_other_pairs_Å": {"In–In": 3.76, "Ce–In": 3.81, "Ce–Ce": 3.91}, "lowest_mixture_of_other_formulas": [{"formula": "In2S3", "space_group": "I4_1/amd", "share_of_atoms": 0.667, "formation_energy_eV_per_atom": -0.767, "structure_is_from": "the Materials Project"}, {"formula": "Ce3InS6", "space_group": "Pnnm", "share_of_atoms": 0.333, "formation_energy_eV_per_atom": -2.019, "structure_is_by_analogy": true}], "energy_above_that_mixture_meV_per_atom": 28}, "measured": ["Measured on CeIn3S6 (orthorhombic, Pbam): density 4.38 g/cm³ (directly measured density)."], "structure": {"cell": {"a": 10.995, "b": 3.906, "c": 11.335, "beta": 112.83}, "sites": [["Ce", "2e", 0.2075, 0.25, 0.0571], ["In", "2e", 0.3336, 0.25, 0.4458], ["In", "2e", 0.6, 0.25, 0.1701], ["In", "2e", 0.9818, 0.25, 0.7029], ["S", "2e", 0.1034, 0.25, 0.4512], ["S", "2e", 0.2391, 0.25, 0.7931], ["S", "2e", 0.5593, 0.25, 0.394], ["S", "2e", 0.5822, 0.25, 0.9253], ["S", "2e", 0.7569, 0.25, 0.7342], ["S", "2e", 0.9629, 0.25, 0.1058]], "relaxed_in": "r²SCAN", "before_relaxation": {"source": "a calculated one from the Open Quantum Materials Database", "space_group": "P2_1/m", "cell": {"a": 11.059, "b": 3.947, "c": 11.364, "beta": 112.47}, "sites": [["Ce", "2e", 0.207, 0.25, 0.0567], ["In", "2e", 0.3329, 0.25, 0.4458], ["In", "2e", 0.5994, 0.25, 0.1701], ["In", "2e", 0.9821, 0.25, 0.7002], ["S", "2e", 0.1034, 0.25, 0.4542], ["S", "2e", 0.24, 0.25, 0.7959], ["S", "2e", 0.5592, 0.25, 0.3946], ["S", "2e", 0.5827, 0.25, 0.9259], ["S", "2e", 0.759, 0.25, 0.7342], ["S", "2e", 0.9643, 0.25, 0.1081]]}}, "notes_on_the_results": {"notes": ["Through its 8 S, Ce shares faces with 2 Ce and 1 In, edges with 2 Ce and 6 In, and corners with 6 In. Through its 6 S, In1 shares edges with 1 Ce and 6 In, and corners with 2 Ce and 3 In (In–S–In 117 to 133°). Through its 6 S, In2 shares edges with 3 Ce and 4 In, and corners with 2 Ce and 5 In (In–S–In 117 to 133°). Through its 6 S, In3 shares a face with 1 Ce, edges with 2 Ce and 4 In, and corners with 2 Ce and 2 In (In–S–In 130°).", "The magnetic order is undecided, since the lowest states are too close to rank with confidence.", "The band gap is direct, at Γ. Both edges of the gap belong to the majority spin."]}, "run_times": {"relaxation_and_ground_state": ["The learned potential PET-MAD, first guess at the structure, which DFT may not use (20 atoms): 11 s on 4 vCPUs (AMD EPYC).", "r²SCAN single point (20 atoms, 24 k-points, spin-polarised): 4.1 min on 4 vCPUs (AMD EPYC).", "r²SCAN single point, 12 runs (spin-polarised): from 30 s (20 atoms, 120 k-points, light settings) to 1.9 min (40 atoms, 60 k-points, light settings) on 16 vCPUs, summing to 15 min.", "r²SCAN relaxation, 2 runs (20 atoms, spin-polarised): 47 s (90 k-points, 2 steps) and 2.1 min (48 k-points, 9 steps) on 16 vCPUs (AMD EPYC).", "r²SCAN single point, 7 runs: from 6 s (20 atoms, 120 k-points, light settings) to 3.5 min (40 atoms, 60 k-points, spin-polarised, light settings) on 16 vCPUs, summing to 6.8 min.", "r²SCAN relaxation, 3 runs (40 atoms, spin-polarised): from 50 s to 88 s (both of those: 48 k-points, 2 steps) on 16 vCPUs (AMD EPYC), summing to 3.2 min.", "r²SCAN single point with band energies, 2 runs (20 atoms, 90 k-points, spin-polarised): 25 s (bands at 7 k-points) and 2.3 min (bands at 187 k-points) on 16 vCPUs.", "Together these used 8.3 vCPU-hours."]}}